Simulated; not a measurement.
{"formula": "Mn4GeC2As", "space_group": "P-6m2", "property": "orbital make-up of the electronic states", "method": {"name": "r²SCAN, with Löwdin's projections of the states", "program": "our DFT code", "known_error": "In our tests on 61 crystals, our DFT code and VASP agreed within 0.05 eV on a centre and 1 point on a share nine times in ten, but another choice of orbitals often changes a share by 10 to 60% of itself, and typically moves a centre by 0.1 eV, or by 0.3 for an early metal's d and 0.7 for a metal's p."}, "notes": ["Our DFT code projects the states on free atoms' orbitals, made orthogonal by Löwdin's method, and our own script averages over energy, so counts and shares are approximate.", "A shell's centre is the mean energy of the middle 80% of its filled states, over all its element's atoms, and its marks are the means around their 10% and 90% points. Its count includes its share of the bonds, so a formally empty shell has one too.", "Densities of states are of both spins, and are converged to about 5%, except beside narrow peaks and in dips. Those at the Fermi level are averaged over about 0.1 eV, so beside a steep edge they take in its tail.", "The rest of the states lies in shells that aren't named, such as most elements' outer s, or in no orbital, as between the atoms. Most metals' empty p shells aren't projected on, so their neighbours' counts and shares take in part of that weight.", "The remaining notes are on the crystal's structure and ground state.", "r²SCAN can give a metal moments that are too large, or that the real one lacks, and can choose the wrong order."], "values": {"filled_shells": {"Mn 3d": {"electrons_per_atom": 5.6, "centre_eV": -3.21, "lower_mark_eV": -5.8, "upper_mark_eV": -1.0}, "Ge 4s": {"electrons_per_atom": 1.5, "centre_eV": -9.38, "lower_mark_eV": -11.9, "upper_mark_eV": -4.9}, "Ge 4p": {"electrons_per_atom": 2.9, "centre_eV": -4.12, "lower_mark_eV": null, "upper_mark_eV": -1.3}, "C 2p": {"electrons_per_atom": 3.5, "centre_eV": -5.22, "lower_mark_eV": -7.1, "upper_mark_eV": -2.4}, "As 4s": {"electrons_per_atom": 1.7, "centre_eV": -12.25, "lower_mark_eV": -14.6, "upper_mark_eV": -7.1}, "As 4p": {"electrons_per_atom": 3.7, "centre_eV": -4.79, "lower_mark_eV": -8.4, "upper_mark_eV": -1.6}}, "states_at_the_fermi_level_per_eV_per_atom": 0.34, "mean_states_per_eV_per_atom_in_ranges_from_the_fermi_level": {"−1.5 to 0 eV": 0.43, "−0.3 to 0 eV": 0.34, "0 to 0.3 eV": 0.46, "0 to 1.5 eV": 0.78}, "shares_at_the_fermi_level_percent": {"Mn 3d": 66, "As 4p": 10, "C 2p": 10, "Ge 4p": 5, "As 4s": 2, "Ge 4s": 1, "the rest": 6}, "states_at_the_fermi_level_per_eV_per_atom_of_its_element": {"Mn 3d": 0.44, "Ge 4s": 0.029, "Ge 4p": 0.14, "C 2p": 0.13, "As 4s": 0.062, "As 4p": 0.27}}, "structure": {"cell": {"a": 3.029, "c": 11.51}, "sites": [["Mn", "2g", 0, 0, 0.3417], ["Mn", "2h", "1/3", "2/3", 0.1653], ["Ge", "1a", 0, 0, 0], ["C", "2i", "2/3", "1/3", 0.2523], ["As", "1d", "1/3", "2/3", 0.5]], "relaxed_in": "r²SCAN", "starting_structure": "a calculated one from the Open Quantum Materials Database"}, "ground_state": {"method": "r²SCAN", "program": "our DFT code", "energy_above_hull_meV_per_atom": 173, "magnetic_order": "antiferromagnetic"}, "notes_on_the_results": {"notes": ["Part of Ge 4p lies far down, among the s bands, which pull its lower mark down to −8.9 eV, so that isn't given as a value.", "Energies are from the Fermi level, and states are counted down to −12 eV, or −17 for Ge 4s, Ge 4p, C 2p, As 4s and As 4p. A shell may have gaps between its marks, so its centre is a mean and needn't be a level. Weight in a distant band can pull a mark far out, and the centre too.", "Within 1.5 eV of the Fermi level the density of states, per eV and atom and averaged over about 0.1 eV, is highest (1.07) at +1.35 eV. Within 1.5 eV of the Fermi level it is lowest (0.22) at −0.35 eV."]}, "run_times": {"this_property": ["Our DFT code, r²SCAN single point with density of states (8 atoms, 507 k-points, 3,750-point k-mesh for the density of states, spin-polarised): 92 s on 16 vCPUs (Intel Xeon)."]}}